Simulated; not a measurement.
{"formula": "AgCoO2", "space_group": "P6_3/mmc", "property": "doping limits", "method": {"name": "r²SCAN supercells of the charged native defects, at one k-point, corrected for their size, and set against HSE06's band edges", "program": "VASP 6.6.1, with our DFT code for the band edges and the permittivity, and pydefect 0.10.1 for the correction", "known_error": "Where two crystals' limits differed by 0.75 eV or more, the one with the lower value had reached the higher measured carrier density in 26 of 26 p-type pairs, mostly against three oxides, and 36 of 47 n-type ones, and in wide gaps the limits can be too hopeful by 0.7 eV or more."}, "notes": ["A limit is the Fermi level at which the first of these native defects costs nothing, and says nothing of whether a dopant dissolves or is shallow.", "The remaining notes are on the crystal's structure and ground state.", "r²SCAN puts Cu's and Ag's filled d levels too high, so such a compound's gap is typically 0.8 to 1.5 eV too narrow, and can close."], "values": {"host_band_gap_eV": 2.76, "p_type_limit_above_valence_band_eV": -0.61, "n_type_limit_below_conduction_band_eV": 0.41, "growth_for_these_limits": "the best for each doping"}, "structure": {"cell": {"a": 2.859, "c": 24.565}, "sites": [["Ag", "2a", 0, 0, 0], ["Ag", "2c", "1/3", "2/3", 0.25], ["Co", "4f", "1/3", "2/3", 0.625], ["O", "4e", 0, 0, 0.0861], ["O", "4f", "1/3", "2/3", 0.1639]], "relaxed_in": "r²SCAN", "starting_structure": "a calculated one from the Materials Project"}, "ground_state": {"method": "r²SCAN", "program": "our DFT code", "energy_above_hull_meV_per_atom": 0, "magnetic_order": "none"}, "notes_on_the_results": {"notes": ["The limits are from vacancies of Ag, Co and O; interstitial Ag, Co and O; the antisites O on Ag, O on Co, Ag on O, Co on O, Co on Ag and Ag on Co. Net charges are in brackets, with any spin. With its electrons paired, each is taken at its usual charges, or, if it has none, at growing charges of both signs, up to one that is too great for it, and beyond 4 only as far as its ions' full charges lead. Unpaired electrons are tried where one of those states has a level for them. A listed state needn't be the defect's stable one anywhere in the gap, and at a high charge may include carriers that the host traps beside it. High spins are tried on an added Co atom, but seldom on those around a defect. The supercell has 144 atoms, and its images lie 8.6 Å apart. There, at one mean-value k-point, away from Γ, VASP relaxed 120 defect structures with PBEsol, and then, with r²SCAN, each defect's best at each charge that it held. A relaxation stops, often at its first step in the second functional, once it is predicted to gain under 4 meV more in the first or 8 meV in the second, and that gain is counted. One that runs out of steps may have up to 50 meV left. The size correction (after Kumagai and Oba) uses a static permittivity of 11.2 to 13.1 by axis.", "Aligned by the mean electrostatic potential, HSE06's valence-band top lies 1.18 eV below r²SCAN's, and its conduction-band bottom 0.53 eV above r²SCAN's, whose gap is 1.04 eV with the supercell's settings. HSE06 may make the gap of a non-magnetic compound of Co far too wide, as it does that of pyrite, FeS₂, by over 1 eV, and the limits then too deep. The chemical potentials are bounded by the crystal's competing phases, calculated in our DFT code with r²SCAN at 0 K, and by O₂ at 1000 K and 1 bar, with free energies from CODATA and the NIST-JANAF tables. Any lower form of its own formula is ignored.", "p-type limit: −0.61 eV, counted from the valence-band top into the gap, and so inside the band. Only with the Fermi level there would Co on Ag (+, spin 3/2) cost nothing. In a gap this wide, the error in that edge leaves it open whether p-type doping is hindered. This is in the growth that favours p-type doping most, with chemical potentials, counted from the elements at 0 K, of 0.00 eV for Ag, −1.79 eV for Co and −1.10 eV for O, in equilibrium with elemental Ag and O₂ gas at 1000 K and 1 bar.", "In that growth, with the Fermi level at the valence-band top, the formation energies, in the order in which the donors would pin it, are 0.61 eV for Co on Ag (+, spin 3/2), 4.13 eV for interstitial Co (+, spin 1), 4.16 eV for interstitial Ag (+), 5.14 eV for O on Co (+), 5.69 eV for Co on O (+, spin 1) and 6.37 eV for Ag on O (+). Co on Ag (+, spin 3/2) has 2 O at 1.92 Å, where Ag had 2 O at 2.12 Å.", "n-type limit: 0.41 eV, counted from the conduction-band bottom into the gap. With the Fermi level there, the Ag vacancy (−) costs nothing. This is in the growth that favours n-type doping most, with chemical potentials, counted from the elements at 0 K, of 0.00 eV for Ag, −1.57 eV for Co and −1.21 eV for O, in equilibrium with elemental Ag and solid Co₃O₄ from the Materials Project.", "In that growth, with the Fermi level at the conduction-band bottom, the formation energies, in the order in which the acceptors would pin it, are −0.41 eV for the Ag vacancy (−), 0.92 eV for the Co vacancy (3−), 1.54 eV for the Co vacancy (2−, spin 1/2), 1.98 eV for Ag on Co (2−), 4.02 eV for O on Co (3−), 1.45 eV for O on Ag (−), 3.01 eV for interstitial O (2−), 2.22 eV for the Co vacancy (−, spin 1), 4.60 eV for O on Co (2−, spin 1/2), 2.34 eV for Ag on Co (−, spin 1/2), 3.43 eV for interstitial O (−, spin 1/2), 5.21 eV for O on Co (−, spin 1), 6.16 eV for Ag on O (−) and 6.30 eV for Co on O (−, spin 1). Around the Ag vacancy (−), its 2 nearest O (at first 2.12 Å away) move by under 0.05 Å on average.", "The O vacancy (2+), the O vacancy (+), interstitial Co (3+), interstitial Co (2+), O on Ag (+), O on Co (3+), O on Co (2+), Ag on O (3+), Ag on O (2+), Co on O (3+), Co on O (2+) and Co on Ag (2+) are left out, since each doesn't hold that charge here, and takes electrons from the valence band or from distant atoms. O on Ag (3−), O on Ag (2−), O on Co (5−), O on Co (4−), Ag on O (3−), Ag on O (2−), Co on O (3−) and Co on O (2−) are left out, since each doesn't hold that charge here, and gives electrons to the conduction band or to distant atoms. Whether a defect holds a charge was tested only in PBEsol or r²SCAN, so a state that is left out might be held with the Fermi level between r²SCAN's band edge and HSE06's. Both limits lie beyond r²SCAN's own band edges, so such a state could pin the Fermi level sooner. One of the runs for Co on O (+, spin 1) gave no usable energy, so a cheaper form may have been missed. A hole or an electron in a wide orbital that is made of a band's own states is taken to move with that band's edge from r²SCAN to HSE06. The formation energies above include that change, which is 2.36 eV for Ag on O (+) and 1.06 eV for Ag on O (−)."]}, "run_times": {"this_property": ["Our DFT code, r²SCAN single point (16 atoms, 64 k-points): 5 s on 4 vCPUs (AMD EPYC).", "Our DFT code, HSE06 single point with band energies (16 atoms, 200 k-points, bands at 4 k-points): 2.2 min on 16 vCPUs (Intel Xeon).", "Our DFT code, r²SCAN single point with band energies (16 atoms, 200 k-points, bands at 4 k-points): 9 s on 4 vCPUs (AMD EPYC).", "Our DFT code, r²SCAN DFPT Γ-point phonons, permittivity and Born charges with their ground state (16 atoms, 242 k-points, further k-points of its own for the field's response): 3.3 min on 16 vCPUs (Intel Xeon).", "pydefect, finite-size charge corrections, 145 runs: 2 to 4 s each on 4 vCPUs, summing to 5.6 min.", "Its runs, timed or not, include those on the perfect crystal, and any on an element, but not those behind its hull of competing phases."]}}